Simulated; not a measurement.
{"formula": "CsSnIO6", "space_group": "P312", "property": "spin–orbit splittings at the band edges", "method": {"name": "r²SCAN with spin–orbit coupling", "program": "dft", "known_error": "In our tests on 11 semiconductors with no atom heavier than tellurium, r²SCAN's split-off energies were typically 5% under the measured ones (in Carrier and Wei, arXiv:cond-mat/0403409), while its gaps are usually too narrow, and its spin splittings have had only one test against measurement (Sakano et al., arXiv:1205.3005)."}, "notes": ["The bands, and so the gap, were made self-consistent with spin–orbit coupling, with no atom moved.", "Coordinates of k are in the reciprocal axes of the conventional cell.", "The remaining notes are on the crystal's structure and ground state.", "The gap in r²SCAN is typically 20 to 30% too narrow, by our tests."], "structure": {"cell": {"a": 5.313, "c": 6.794}, "sites": [["Cs", "1a", 0, 0, 0], ["Sn", "1d", "1/3", "2/3", 0.5], ["I", "1f", "2/3", "1/3", 0.5], ["O", "6l", 0.3956, 0.0254, 0.6613]], "relaxed_in": "r²SCAN", "starting_structure": "a calculated one, made by putting other elements into a structure from the Materials Project or the Crystallography Open Database and relaxing it with the learned potential PET-OMat"}, "values": {"r²SCAN_gap_without_the_coupling_eV": 3.08, "r²SCAN_gap_with_the_coupling_eV": 3.08, "valence_top_at": "near k = (0.33, 0.33, 0.42)", "conduction_bottom_at": "Γ", "valence_spin_splitting_meV": 3, "conduction_spin_splitting_meV": 0, "conduction_spin_splitting_coefficient_α_eV_Å": "under 0.05"}, "ground_state": {"method": "r²SCAN", "program": "dft", "energy_above_hull_meV_per_atom": 45, "magnetic_order": "none"}, "notes_on_the_results": {"notes": ["Without the coupling, neither edge is a threefold level that lies clear of the other bands, so no split-off energy is given.", "Spins at the valence edge: the band's two branches lie 3.4 meV apart. The edge is a valley away from the k-points at which time reversal makes them meet, so it has no linear coefficient.", "Spins at the conduction edge: the band's two branches lie within 1 meV of each other. Near Γ they have no splitting that is linear in k, or one with a coefficient under 0.05 eV Å."]}, "run_times": {"this_property": ["r²SCAN+SOC single point with band energies (9 atoms, 81 k-points, with a search for the band edges over many further k-points): 25 s on 16 vCPUs (Intel Xeon)."]}}